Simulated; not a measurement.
{"formula": "Tl3Cu2O4", "space_group": "C2/c", "property": "effective masses", "method": {"name": "r²SCAN without spin–orbit coupling or phonons, as the bare bands' conductivity masses, averaged over each edge's carriers at 300 K", "program": "The DFT code and BoltzTraP2 26.3.1", "known_error": "We have no test on magnets, whose masses depend strongly on the functional."}, "notes": ["A carrier's mass is the harmonic mean over directions.", "The distance to the next band is the least at one k-point, among the states within 0.1 eV of the edge.", "Spin–orbit coupling on its heavy atoms can change the masses markedly.", "The moments are held in their order, which a real crystal may have lost at 300 K. Another order, even of nearly the same energy, can halve or double a heavy mass.", "The remaining notes are on the crystal's structure and ground state.", "r²SCAN binds monovalent Cu in oxides too weakly against divalent Cu and the metal, by about 0.1 eV for each Cu atom in our test against measurement. So it makes Cu₂O unstable against CuO and Cu, though the real one is stable.", "r²SCAN can choose the wrong magnetic order, or give one to a crystal that really has none."], "caution": "Some of these results are doubtful; see the notes after them.", "structure": {"cell": {"a": 16.852, "b": 7.158, "c": 5.48, "beta": 108.99}, "sites": [["Tl", "4e", 0, 0.1736, 0.25], ["Tl", "8f", 0.1347, 0.3369, 0.9027], ["Cu", "8f", 0.1881, 0.1086, 0.4629], ["O", "8f", 0.1236, 0.0255, 0.6678], ["O", "8f", 0.2489, 0.276, 0.7205]], "relaxed_in": "r²SCAN", "starting_structure": "a calculated one from the Alexandria database"}, "values": {"electron_mass_mₑ": 1.7, "electron_masses_by_direction_mₑ": {"at 23° from c": 1.0, "at 23° from the normal to the bc plane": 1.8, "along b": 5.0}, "electron_density_of_states_mass_mₑ": 2.1, "effective_density_of_conduction_states_at_300_K_per_cm3": 7.4e+19, "distance_to_the_next_conduction_band_of_its_spin_eV": 0.1, "hole_mass_mₑ": 2.4, "hole_masses_by_direction_mₑ": {"at 13° from c": 1.4, "at 13° from the normal to the bc plane": 3.0, "along b": 4.6}, "hole_density_of_states_mass_mₑ": 3.4, "effective_density_of_valence_states_at_300_K_per_cm3": 1.5e+20, "distance_to_the_next_valence_band_of_its_spin_eV": 0.05}, "ground_state": {"method": "r²SCAN", "program": "dft", "energy_above_hull_meV_per_atom": 36, "magnetic_order": "antiferromagnetic"}, "notes_on_the_results": {"notes": ["HSE06 puts a band edge in another valley, so the masses may differ from these.", "The gap of these bands, 0.23 eV, is well under HSE06's, 1.09, but HSE06 can overstate the gaps of such compounds, so either may be the nearer.", "The magnetic cell is twice as large as the crystal's primitive cell. That folds the bands, so the next band can be the same one, brought from another wavevector.", "The remaining notes are on the crystal's structure and ground state.", "In its magnetic order, a distortion shifts atoms by up to 0.05 Å, which is averaged out in the structure that is given.", "The ground state's band edges weren't searched for again with spin–orbit coupling, so its gap with that may be too wide.", "Without a U, the gap in r²SCAN of a compound with moments on an open d shell can be several times too narrow."]}, "run_times": {"this_property": ["r²SCAN single point with band energies, 8 runs (36 atoms, 180 k-points, spin-polarised): from 3.1 min (bands at 33 k-points) to 14 min (bands at 250 k-points) on 16 vCPUs, summing to 65 min.", "BoltzTraP2, band interpolation and Boltzmann transport (36 atoms, 14 bands, 472 irreducible k-points): 6 s on 4 vCPUs (AMD EPYC).", "Together these used 17 vCPU-hours."]}}